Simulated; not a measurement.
{"formula": "Ca2Au6In", "space_group": "P-3m1", "property": "Mössbauer parameters", "of": {"nucleus": "197Au"}, "method": {"name": "r²SCAN", "program": "dft", "known_error": "Those of linear gold(I) were 11 to 38% too small, and those of square-planar gold(III) up to 1.9 mm/s off, most of all where the measured one is near zero."}, "notes": ["Spin–orbit coupling is left out, which can move the gradients at and beside Au and In. In our tests it moved some heavy elements' by next to nothing, and Bi's in Bi₂Se₃ by over half.", "The line was fitted to shifts from −1.47 to +2.45 mm/s, so one outside that range may be further off."], "values": {"sites": {"Au": {"isomer_shift_mm_per_s": null, "quadrupole_splitting_mm_per_s": -0.95, "Vzz_1e21_V_per_m2": -8.96, "asymmetry": 0.06, "Vzz_axis": "at 48° to its shortest bond (to In)"}}}, "structure": {"cell": {"a": 6.264, "c": 5.701}, "sites": [["Ca", "2d", "1/3", "2/3", 0.1637], ["Au", "6i", 0.185, 0.815, 0.6756], ["In", "1a", 0, 0, 0]], "relaxed_in": "r²SCAN", "starting_structure": "a calculated one from the Alexandria database"}, "ground_state": {"method": "r²SCAN", "program": "dft", "energy_above_hull_meV_per_atom": 37, "magnetic_order": "none"}, "notes_on_the_results": {"notes": ["The parameters are for atoms at rest. Velocities are for the γ ray of 77.3 keV. The splitting has the sign of eQVzz, for the ground level's tabulated quadrupole moment Q of +547 mb (Stone, IAEA, INDC(NDS)-0833, 2021).", "At Au the isomer shift comes out as +3.31 mm/s.", "By Löwdin's projections in the DFT code, Au's d orbitals hold 9.73 electrons, and dxy + dx²−y² − (dxz + dyz)/2 − dz² is +0.01, with z along the axis of Vzz. These counts move charge from anions to cations, so they compare only between sites with like neighbours, and to about 0.03 electron. A positive imbalance makes Vzz more positive, but uneven p orbitals, which aren't counted, often outweigh it.", "The isomer shift is against a source in Pt, from the density at the nucleus by a straight line that is fitted to the measured shifts of 12 sites. It misses those by nearly a fifth of their range, so the shift isn't given as a value."]}, "run_times": {"this_property": ["r²SCAN single point with electric field gradients (9 atoms, 2,535 k-points): 2.5 min on 4 vCPUs (Intel Xeon).", "r²SCAN single point with electric field gradients on a coarser k-mesh as a check (9 atoms, 1,100 k-points): 1.8 min on 4 vCPUs (Intel Xeon).", "r²SCAN single point (9 atoms, 576 k-points): 30 s on 4 vCPUs (AMD EPYC).", "Together these used 19 vCPU-minutes."]}}